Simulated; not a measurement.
{"formula": "C17H18O5", "space_group": "C2", "property": "electric field gradients and quadrupole couplings", "method": {"name": "r²SCAN+rVV10", "program": "dft", "known_error": "In our tests on 74 crystals, 83 quadrupole couplings of various elements lay typically 10% from the measured ones, and within 25% four times in five, though small ones can be far off."}, "notes": ["The gradients are for atoms at rest. Vzz is the tensor's principal value of largest size. A coupling is the size of eQVzz/h, for the isotope's tabulated quadrupole moment Q (Stone, IAEA, INDC(NDS)-0833, 2021). A site's number counts its element's sites in the structure's order.", "Our tests had no ²H. Where water or a CH₃, NH₃ or NH₄ group turns, a measured coupling is an average, and can be far smaller.", "The remaining notes are on the crystal's structure and ground state.", "In a crystal of molecules, the gap in r²SCAN+rVV10 was typically 35 to 45% narrower than by G₀W₀ in our tests."], "caution": "Some of these results are doubtful; see the notes after them.", "structure": {"cell": {"a": 22.765, "b": 5.249, "c": 11.945, "beta": 90.88}, "sites": [["C", "4c", 0.0033, -0.0111, 0.2214], ["C", "4c", 0.0304, 0.8234, 0.8609], ["C", "4c", 0.0358, 0.1903, 0.7268], ["C", "4c", 0.0563, 0.1109, 0.1671], ["C", "4c", 0.0675, 0.8841, 0.3778], ["C", "4c", 0.0772, 0.7296, 0.4713], ["C", "4c", 0.0987, 0.2413, 0.2483], ["C", "4c", 0.1042, 0.094, 0.3564], ["C", "4c", 0.1226, 0.7884, 0.5446], ["C", "4c", 0.1513, 0.0172, 0.1155], ["C", "4c", 0.1491, 0.1485, 0.432], ["C", "4c", 0.1594, 1, 0.5277], ["C", "4c", 0.1661, 0.1075, -0.001], ["C", "4c", 0.1718, 0.6845, 0.719], ["C", "4c", 0.1922, 0.8123, 0.1586], ["C", "4c", 0.2044, 0.0475, 0.6093], ["C", "4c", 0.2109, 0.8952, 0.7003], ["H", "4c", 0.0019, 0.6752, 0.8937], ["H", "4c", 0.0116, 0.3135, 0.6686], ["H", "4c", 0.0469, 0.9371, 0.931], ["H", "4c", 0.0406, 0.2473, 0.1032], ["H", "4c", 0.0555, 0.3106, 0.7915], ["H", "4c", 0.0496, 0.5659, 0.4865], ["H", "4c", 0.0714, 0.0989, 0.6821], ["H", "4c", 0.0678, 0.7352, 0.8204], ["H", "4c", 0.0879, 0.4414, 0.2623], ["H", "4c", 0.1346, 0.25, 0.9694], ["H", "4c", 0.1662, -0.0535, 0.9412], ["H", "4c", 0.1782, 0.3075, 0.4152], ["H", "4c", 0.1797, 0.7569, 0.2431], ["H", "4c", 0.189, 0.6448, 0.105], ["H", "4c", 0.2096, 0.1946, 0.0001], ["H", "4c", 0.2373, 0.8826, 0.16], ["H", "4c", 0.2335, 0.2096, 0.5978], ["H", "4c", 0.2446, 0.925, 0.7635], ["O", "4c", 0.0229, 0.8134, 0.3095], ["O", "4c", 0.0923, 0.9207, 0.1192], ["O", "4c", 0.1296, 0.6357, 0.6358], ["O", "4c", 0.1522, 0.236, 0.1883], ["O", "4c", 0.1712, 0.5453, 0.7999]], "relaxed_in": "r²SCAN+rVV10", "starting_structure": "a measured one from the Crystallography Open Database"}, "values": {"sites": {"C1": {"Vzz_1e21_V_per_m2": 4.67, "asymmetry": 0.1}, "C2": {"Vzz_1e21_V_per_m2": 0.91, "asymmetry": 0.15}, "C3": {"Vzz_1e21_V_per_m2": 0.8, "asymmetry": 0.34}, "C4": {"Vzz_1e21_V_per_m2": 3.5, "asymmetry": 0.03}, "C5": {"Vzz_1e21_V_per_m2": -3.41, "asymmetry": 0.17}, "C6": {"Vzz_1e21_V_per_m2": 1.27, "asymmetry": 0.12}, "C7": {"Vzz_1e21_V_per_m2": 3.51, "asymmetry": 0.35}, "C8": {"Vzz_1e21_V_per_m2": 1.58, "asymmetry": 0.35}, "C9": {"Vzz_1e21_V_per_m2": -3.73, "asymmetry": 0.28}, "C10": {"Vzz_1e21_V_per_m2": 4.04, "asymmetry": 1.0}, "C11": {"Vzz_1e21_V_per_m2": 2.89, "asymmetry": 0.16}, "C12": {"Vzz_1e21_V_per_m2": 1.58, "asymmetry": 0.3}, "C13": {"Vzz_1e21_V_per_m2": 0.57, "asymmetry": 0.25}, "C14": {"Vzz_1e21_V_per_m2": -3.86, "asymmetry": 0.26}, "C15": {"Vzz_1e21_V_per_m2": 0.75, "asymmetry": 0.65}, "C16": {"Vzz_1e21_V_per_m2": 3.87, "asymmetry": 0.28}, "C17": {"Vzz_1e21_V_per_m2": 1.94, "asymmetry": 0.84}, "H1": {"Vzz_1e21_V_per_m2": 2.84, "asymmetry": 0.02, "isotope": "2H", "quadrupole_coupling_size_MHz": 0.196, "highest_NQR_line_MHz": 0.148}, "H2": {"Vzz_1e21_V_per_m2": 2.81, "asymmetry": 0.05, "isotope": "2H", "quadrupole_coupling_size_MHz": 0.194, "highest_NQR_line_MHz": 0.148}, "H3": {"Vzz_1e21_V_per_m2": 2.8, "asymmetry": 0.02, "isotope": "2H", "quadrupole_coupling_size_MHz": 0.193, "highest_NQR_line_MHz": 0.146}, "H4": {"Vzz_1e21_V_per_m2": 2.57, "asymmetry": 0.05, "isotope": "2H", "quadrupole_coupling_size_MHz": 0.178, "highest_NQR_line_MHz": 0.135}, "H5": {"Vzz_1e21_V_per_m2": 2.82, "asymmetry": 0.03, "isotope": "2H", "quadrupole_coupling_size_MHz": 0.195, "highest_NQR_line_MHz": 0.148}, "H6": {"Vzz_1e21_V_per_m2": 2.95, "asymmetry": 0.08, "isotope": "2H", "quadrupole_coupling_size_MHz": 0.204, "highest_NQR_line_MHz": 0.157}, "H7": {"Vzz_1e21_V_per_m2": 2.86, "asymmetry": 0.03, "isotope": "2H", "quadrupole_coupling_size_MHz": 0.198, "highest_NQR_line_MHz": 0.15}, "H8": {"Vzz_1e21_V_per_m2": 2.8, "asymmetry": 0.03, "isotope": "2H", "quadrupole_coupling_size_MHz": 0.194, "highest_NQR_line_MHz": 0.147}, "H9": {"Vzz_1e21_V_per_m2": 2.65, "asymmetry": 0.04, "isotope": "2H", "quadrupole_coupling_size_MHz": 0.183, "highest_NQR_line_MHz": 0.139}, "H10": {"Vzz_1e21_V_per_m2": 2.82, "asymmetry": 0.02, "isotope": "2H", "quadrupole_coupling_size_MHz": 0.195, "highest_NQR_line_MHz": 0.147}, "H11": {"Vzz_1e21_V_per_m2": 2.77, "asymmetry": 0.03, "isotope": "2H", "quadrupole_coupling_size_MHz": 0.192, "highest_NQR_line_MHz": 0.145}, "H12": {"Vzz_1e21_V_per_m2": 2.85, "asymmetry": 0.07, "isotope": "2H", "quadrupole_coupling_size_MHz": 0.197, "highest_NQR_line_MHz": 0.151}, "H13": {"Vzz_1e21_V_per_m2": 2.82, "asymmetry": 0.04, "isotope": "2H", "quadrupole_coupling_size_MHz": 0.195, "highest_NQR_line_MHz": 0.148}, "H14": {"Vzz_1e21_V_per_m2": 2.8, "asymmetry": 0.04, "isotope": "2H", "quadrupole_coupling_size_MHz": 0.193, "highest_NQR_line_MHz": 0.147}, "H15": {"Vzz_1e21_V_per_m2": 2.81, "asymmetry": 0.02, "isotope": "2H", "quadrupole_coupling_size_MHz": 0.195, "highest_NQR_line_MHz": 0.147}, "H16": {"Vzz_1e21_V_per_m2": 2.69, "asymmetry": 0.03, "isotope": "2H", "quadrupole_coupling_size_MHz": 0.186, "highest_NQR_line_MHz": 0.141}, "H17": {"Vzz_1e21_V_per_m2": 2.8, "asymmetry": 0.04, "isotope": "2H", "quadrupole_coupling_size_MHz": 0.194, "highest_NQR_line_MHz": 0.147}, "H18": {"Vzz_1e21_V_per_m2": 2.86, "asymmetry": 0.09, "isotope": "2H", "quadrupole_coupling_size_MHz": 0.198, "highest_NQR_line_MHz": 0.152}, "O1": {"Vzz_1e21_V_per_m2": 16.5, "asymmetry": 0.66, "Vzz_axis": "at 29° to its shortest bond (to C)", "isotope": "17O", "quadrupole_coupling_size_MHz": 10.2, "highest_NQR_line_MHz": 2.85}, "O2": {"Vzz_1e21_V_per_m2": -18.6, "asymmetry": 0.92, "Vzz_axis": "at 89° to its shortest bond (to C)", "isotope": "17O", "quadrupole_coupling_size_MHz": 11.5, "highest_NQR_line_MHz": 3.08}, "O3": {"Vzz_1e21_V_per_m2": 15.1, "asymmetry": 0.13, "Vzz_axis": "at 26° to its shortest bond (to C)", "isotope": "17O", "quadrupole_coupling_size_MHz": 9.34, "highest_NQR_line_MHz": 2.79}, "O4": {"Vzz_1e21_V_per_m2": -19.2, "asymmetry": 0.91, "Vzz_axis": "at 90° to its shortest bond (to C)", "isotope": "17O", "quadrupole_coupling_size_MHz": 11.9, "highest_NQR_line_MHz": 3.2}, "O5": {"Vzz_1e21_V_per_m2": -14.3, "asymmetry": 0.08, "Vzz_axis": "at 88° to its shortest bond (to C)", "isotope": "17O", "quadrupole_coupling_size_MHz": 8.85, "highest_NQR_line_MHz": 2.65}}}, "ground_state": {"method": "r²SCAN+rVV10", "program": "dft", "energy_above_hull_meV_per_atom": 192, "magnetic_order": "none"}, "notes_on_the_results": {"notes": ["By Löwdin's projections, O1's p orbital along the axis of Vzz holds 1.26 electrons, and the two across it 1.72 each on average; O2's p orbital along the axis of Vzz holds 1.88 electrons, and the two across it 1.43 each on average; O4's p orbital along the axis of Vzz holds 1.89 electrons, and the two across it 1.43 each on average. These counts move charge from anions to cations, so they compare only between sites with like neighbours, and to about 0.03 electron. In our tests such counts followed large changes of a gradient, but not always those of about 10%.", "Where the asymmetry is near 1, Vzz's sign and axis say little."]}, "run_times": {"this_property": ["r²SCAN+rVV10 single point with electric field gradients (80 atoms, 80 k-points): 64 s on 16 vCPUs (Intel Xeon).", "r²SCAN+rVV10 single point (80 atoms, 80 k-points): 1.8 min on 16 vCPUs (Intel Xeon).", "Together these used 45 vCPU-minutes."]}}